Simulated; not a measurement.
{"formula": "EuAmZrTiO6", "space_group": "F-43m", "property": "magnetic ordering temperature, exchange couplings and magnons", "method": {"name": "r²SCAN+U (U = 5.4 eV on Eu and 1.4 eV on Ti) linear response, with a classical Monte Carlo", "program": "The DFT code and UppASD 6.0.2", "known_error": "In our tests on seven compounds of Eu that r²SCAN makes ferromagnetic metals, its model ordered at 0.6 to 4.4 times the measured temperature, and found a lower order than ferromagnetism in the six that are really antiferromagnets."}, "notes": ["The spins are turned slightly, with all the electrons free to relax, and the energy is mapped on E = −Σ J e·e over pairs of unit vectors, so a positive J favours parallel spins.", "The response is on a k-mesh of 729 points, with 112 empty bands and a smearing of 0.1 eV.", "The Curie–Weiss temperature is much rougher than an ordering temperature, and can have the wrong sign where couplings compete.", "The remaining notes are on the crystal's structure and ground state.", "Nearly all the compounds of Am from which the hull is built are copies of like elements' compounds, so a missing competing phase is likelier than usual.", "r²SCAN can make the volume of a compound of divalent Eu 5% too small.", "A partly filled 5f shell has several states in r²SCAN, and a calculation can end in one that is up to 0.1 eV per atom above the lowest, with another gap and another ranking of the magnetic orders. In our tests against measurement, r²SCAN bound trivalent americium too weakly, by about 0.8 eV for each Am atom, and tetravalent by 0.4. So it can make americium divalent where it really isn't.", "The ground state's moments on americium are the spins alone, without the orbital moments that spin–orbit coupling brings. In trivalent americium, the usual kind, the orbital moment cancels the spin, so americium may really have no moment.", "r²SCAN+U can choose the wrong magnetic order, or give one to a crystal that really has none."], "caution": "Some of these results are doubtful; see the notes after them.", "structure": {"cell": {"a": 8.047}, "sites": [["Eu", "4a", 0, 0, 0], ["Am", "4b", 0.5, 0.5, 0.5], ["Zr", "4c", 0.25, 0.25, 0.25], ["Ti", "4d", 0.75, 0.75, 0.75], ["O", "24g", 0.507, 0.25, 0.25]], "relaxed_in": "r²SCAN+U (U = 1.4 eV on Ti)", "starting_structure": "a guess, made by putting other elements into another crystal's structure, with its cell estimated from like compounds, by learned potentials and a fit to DFT's volumes"}, "values": {"curie_temperature_K": null}, "ground_state": {"method": "r²SCAN+U", "program": "dft", "energy_above_hull_meV_per_atom": 62, "magnetic_order": "ferromagnetic"}, "notes_on_the_results": {"notes": ["Because of the f moments of Am, none of the figures below is given as a value.", "An oxide or a halide without a gap is often a false metal, whose couplings can be far from the real crystal's.", "In this calculation it is a metal. Its spins are Eu 7.00 and Am 7.00 μB, with what they induce around them. The moment on Ti (0.11 μB) counts as induced, and not as a spin. Spin–orbit coupling is left out, and the functional describes the f moments of Am badly, so what follows may be far from the truth.", "The chief couplings in meV, each with the first atom's number of such neighbours: Eu–Am +0.71 (6 at 4.02 Å); Eu–Eu +0.11 (12 at 5.69 Å); Am–Am +2.07 (12 at 5.69 Å).", "All of one atom's couplings add up to: Eu +5.76, Am +29.5 meV. The model fades them out between 7 and 14 Å, and each sum is of the faded ones, though the chief couplings are given whole.", "In the model this order is stable against every small turn, so no spiral, canting or other order lies lower.", "In a classical Monte Carlo (UppASD) it orders at 81 K, against 100 K in mean field. The Curie–Weiss temperature is +68 K.", "Magnons, by UppASD's linear spin-wave theory without anisotropy: their band is 11 meV wide, and the stiffness D of ħω = Dq² is 25 meV Å². That is an exchange stiffness A of 1.1 pJ/m. The higher magnons would be broadened by the electrons' spin flips.", "The remaining notes are on the crystal's structure and ground state.", "r²SCAN puts europium's filled 4f states too high, which often closes a gap, and then makes its magnetic order unreliable. In that functional the crystal's electrons nearly fill whole bands, so the real one may well be a semiconductor. r²SCAN puts the filled 5f levels of americium too high and the empty ones too low, which can close a gap, and then makes its magnetic order unreliable.", "Spin–orbit coupling takes the ground state's density of states at the Fermi level from 0.12 to 0.19 per eV per atom."]}, "run_times": {"this_property": ["r²SCAN+U single point (10 atoms, 5×5×5 k-mesh, spin-polarised, light settings): 39 s on 4 vCPUs (Intel Xeon).", "r²SCAN+U single point with exchange couplings (10 atoms, 9×9×9 k-mesh, spin-polarised): 6.5 min on 16 vCPUs (Intel Xeon).", "UppASD, classical Heisenberg Monte Carlo temperature scan with the model's ground state and spin waves (2 spins and 178 couplings per cell, supercells of some thousands of spins): 17 s on 16 vCPUs (Intel Xeon).", "Together these used 1.9 vCPU-hours."]}}